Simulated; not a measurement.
{"step": "AlH(CH3)* → AlH* + CH3*", "face": "θ-CuAl₂(101)", "about": "Part of a network of reactions for the thermal atomic layer deposition of CuAl2 on itself. The slab was cut from the crystal at rev-vdW-DF2's lattice (a = 6.044, c = 4.870 Å), and is 6.3 Å thick, with its lowest 42% of atoms held and Al and Cu outermost. In rev-vdW-DF2 its surface energy is 20% above that of the lowest face that was tried, (001), at chemical potentials midway between those of the film's equilibria with its two neighbouring solids. In rev-vdW-DF2's tests of this slab with Cl, CO and an adatom, a finer k-mesh than the energies' moved an energy of adsorption by up to 0.03 eV (2.5%), a wider cell (where the site was the same) by 0.01 eV (1.1%), and more held layers by 0.11 eV (10.4%), where the percentages are of those energies' mean size. By rev-vdW-DF2's static energies this ending would take up more Al even at the film's Al-poor limit, so a lone fragment here binds to a face that would probably be partly covered. The film is taken to be this form of the crystal, though it may grow in another, or be amorphous.", "method": "Plane-wave PAW DFT in our DFT code. rev-vdW-DF2 made the structures and vibrations, from starts that learned potentials proposed, and r²SCAN+rVV10, optB88-vdW and RPBE are single points on those structures. optB88-vdW is close kin to rev-vdW-DF2, so their agreement shows little, and RPBE has no dispersion, so it binds large fragments too weakly. A star marks what is adsorbed. Each fragment is alone in its cell on a clean face, where a film that grows is crowded and rough. Energies are electronic, with no zero-point energy unless they say so. The slab is Al48Cu24, with its lowest 30 atoms held, in a cell of 1.41 nm² by 22.5 Å, with a dipole correction. Its k-mesh is 2×2 shifted for structures and 3×3 shifted for energies, which are extrapolated from a Gaussian smearing of 0.2 eV. Each energy had a search for lower electronic states. rev-vdW-DF2's also tested for a magnet, and the other methods have spin only where it found one. Wavenumbers are with the slab held still, so by the reduced mass the stretch of a bond to one of its atoms is too low, by up to about half where that atom is much the lighter. Reactants and products are each at their lowest found, and apart, from runs that aren't among those timed here. Atoms count as bonded within 1.22 times the sum of their covalent radii plus 0.1 Å, and hollows of different stacking aren't told apart.", "search": "The learned potential PET-MAD began 18 scans and 40 guesses with the bonds half made, and refined the lowest, which it also tried at 24 other places. Another learned potential climbed from 32 copies of the lowest tops. DFT tried 4 of the lowest paths, and a lower one may exist. Moves between sites and conformers are taken to be faster than the step. One calculator jumped between all these structures, which is the likely cause of any warning on its trajectory's energy.", "known_errors": ["Against 15 barriers of small molecules on Ru, Rh, Ir and NiAl, derived from measurements (three are those of functionals that match molecular beams, one of them RPBE), the mean absolute error was 0.41 eV (46% of the mean size) in rev-vdW-DF2, 0.50 (55%) in r²SCAN+rVV10, 0.35 (39%) in optB88-vdW and 0.16 (18%) in RPBE. On average rev-vdW-DF2 put the 7 from the gas 0.56 eV (77%) too low, the 5 splittings on the surface 0.29 eV (31%) too low and the 3 recombinations 0.28 eV (22%) too high. In rev-vdW-DF2, 29 differences between them of over 0.2 eV (0.87 on average) were 58% off, and 86% had the right sign. So rev-vdW-DF2 missed our pass mark (0.2 eV and 25%, with differences under 50% off and 85% right in sign). RPBE met it. Trends between faces are barely tested. No measured case had a halogen, a precursor or a large ligand, or was on Mo or a silicide.", "In all 26 whole reactions that were checked against tabulated enthalpies (of metal halides, carbonyls and RuO₄), all four methods put the way from the gaseous precursor to the film too far uphill, by a mean 1.6 to 1.9 eV a molecule (47% to 57% of the mean size). Their spread doesn't show this error, and how it's shared among the steps is unknown.", "A random 162 steps were searched again on PET-MAD alone, about three times as hard and from another seed. In rev-vdW-DF2 its top was over 0.1 eV lower (about 14% of a typical barrier) in 24, and that much higher in 11. Only 10 of the lower ones were converged saddles that lead to the products, and those were at most 0.5 eV lower.", "As a test of the program alone, VASP made r²SCAN+rVV10 single points on the same structures for 1099 steps of smaller fragments without spin. Its barriers differed from our DFT code's by a mean 0.004 eV (0.6% of their mean size), and by at most 0.03."], "outcome": "The top is a saddle that was converged on DFT's forces, with a negative curvature along its mode. DFT relaxations from its two sides gave the structures before and after it. Those could stop at 0.05 eV/Å, so either may be a shelf and no true minimum.", "top_above_the_reactants_eV": {"rev-vdW-DF2": 0.77, "r²SCAN+rVV10": 0.63, "optB88-vdW": 0.77, "RPBE": 0.94, "range": "0.31 eV, 40% of their mean size (0.14 eV without RPBE)"}, "reaction_energy_eV": {"rev-vdW-DF2": 0.24, "r²SCAN+rVV10": 0.09, "optB88-vdW": 0.28, "RPBE": 0.25, "range": "0.19 eV, 88% of their mean size (0.19 eV without RPBE)", "signs": "agree"}, "rates": {"about": "By transition-state theory, at kT/h over the highest in free energy of the top and the two sides, with no tunnelling, diffusion or count of equivalent paths. Where two fragments meet, a constant is per site, and is to be multiplied by both coverages. The adsorbate's atoms vibrate harmonically on a rigid slab, with imaginary modes and those under 50 cm⁻¹ raised to that, which understates the entropy of what is loosely bound.", "°C": [200, 300, 400], "forward": {"rev-vdW-DF2_zero_point_change_to_the_top_eV": -0.03, "rev-vdW-DF2_prefactor_over_the_top_at_300_°C_per_s": "2.1e+12", "log10_rate_constant_per_s": {"rev-vdW-DF2": [4.4, 5.9, 6.8], "r²SCAN+rVV10": [5.9, 7.0, 7.9], "optB88-vdW": [4.4, 5.8, 6.8], "RPBE": [2.6, 4.3, 5.5], "range": [3.3, 2.7, 2.4], "range_without_RPBE": [1.5, 1.2, 1.1]}}, "backward": {"rev-vdW-DF2_zero_point_change_to_the_top_eV": -0.01, "rev-vdW-DF2_prefactor_over_the_top_at_300_°C_per_s": "2.1e+12", "log10_rate_constant_per_s": {"rev-vdW-DF2": [6.7, 7.7, 8.4], "r²SCAN+rVV10": [6.6, 7.6, 8.3], "optB88-vdW": [7.2, 8.1, 8.7], "RPBE": [5.0, 6.3, 7.2], "range": [2.2, 1.8, 1.5], "range_without_RPBE": [0.6, 0.5, 0.4]}}}, "in_rev-vdW-DF2": {"apart": {"AlH(CH3)*": "Al to 2 Al and 1 Cu; H to 1 Al", "AlH*": "Al to 5 Al and 1 Cu", "CH3*": "C to 1 Al"}, "along_the_path": {"before": {"eV_against_the_top_on_the_structures_mesh": -0.01, "parting_Al1–C2_Å": 2.21, "bonded": "Al to 2 Al and 1 Cu; C to 1 Al"}, "top": {"eV_against_the_top_on_the_structures_mesh": 0.0, "parting_Al1–C2_Å": 2.43, "bonded": "Al to 2 Al and 1 Cu; C to 1 Al"}, "after": {"eV_against_the_top_on_the_structures_mesh": -0.26, "parting_Al1–C2_Å": 4.02, "bonded": "Al to 2 Al and 1 Cu; C to 1 Al"}}, "at_the_top": {"bonds_to_the_slab_Å": {"Al1–Cu(s)": [2.33], "Al1–Al(s)": [2.75, 2.76], "C2–Al(s)": [2.08]}, "own_bonds_Å": {"Al1–C2": 2.43, "C2–H3": 1.11, "C2–H4": 1.11, "C2–H5": 1.1, "Al1–H6": 1.59}, "bader_charge_e": -0.04, "bader_charges_e": {"Al1": 1.43, "C2": -0.86, "H3": 0.04, "H4": 0.01, "H5": 0.03, "H6": -0.69}, "work_function_eV": {"clean": 4.6, "with_it": 4.36}, "d_band_centre_of_the_bonded_atoms_when_clean_eV": -3.3, "largest_move_of_a_slab_atom_Å": 0.17, "wavenumbers_cm-1": "93i 76 109 133 135 284 333 392 472 562 610 1187 1365 1380 1859 2876 2923 2986", "structure_Å": "Al1 0.00 0.00 1.55; C2 1.00 -2.18 1.91; H3 1.11 -3.29 1.95; H4 0.35 -1.97 2.78; H5 2.01 -1.78 2.11; H6 0.25 0.49 3.04; Al(s) 0.82 1.21 -0.79; Cu(s) -1.28 -0.35 -0.36; Al(s) 0.38 -2.19 -0.07"}}, "run_times": ["a search for a fragment's poses with the learned potential PET-MAD (78 atoms): 140 s on 16 vCPUs (AMD EPYC).", "a search for a step's saddles with the learned potential PET-MAD (78 atoms): 845 s on 16 vCPUs (Intel Xeon).", "rev-vdW-DF2 search for a saddle and its ends in our DFT code, with the learned potential PET-MAD choosing the steps, 2 runs (78 atoms): 443 to 1,518 s each on 16 vCPUs (Intel Xeon).", "rev-vdW-DF2 relaxation of a slab in our DFT code (72 atoms): 53 s on 16 vCPUs (Intel Xeon).", "rev-vdW-DF2 single point on a slab in our DFT code, with a search for lower electronic states, 3 runs (72 to 78 atoms): 18 to 343 s each on 16 vCPUs (AMD EPYC, Intel Xeon).", "r²SCAN+rVV10 single point on a slab in our DFT code, with a search for lower electronic states, 2 runs (72 to 78 atoms): 152 to 255 s each on 16 vCPUs (Intel Xeon).", "optB88-vdW single point on a slab in our DFT code, with a search for lower electronic states, 2 runs (72 to 78 atoms): 28 to 176 s each on 16 vCPUs (AMD EPYC, Intel Xeon).", "RPBE single point on a slab in our DFT code, with a search for lower electronic states, 2 runs (72 to 78 atoms): 21 to 49 s each on 16 vCPUs (AMD EPYC, Intel Xeon).", "searches for saddles and their ends with a learned potential, and not DFT (78 atoms): 27 s on one shared H100.", "rev-vdW-DF2 force constants of an adsorbate by finite differences in our DFT code (78 atoms): 1,084 s on 16 vCPUs (Intel Xeon)."]}